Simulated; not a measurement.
{"formula": "NaLuS2", "space_group": "R-3m", "property": "effective masses", "method": {"name": "r²SCAN without spin–orbit coupling or phonons, as the bare bands' conductivity masses, averaged over each edge's carriers at 300 K", "program": "The DFT code and BoltzTraP2 26.3.1", "known_error": "In our tests against HSE06 with spin–orbit coupling, r²SCAN's mean masses were 8% off for the electrons of 12 semiconductors and 13% off for the holes of nine, which were mostly too light."}, "notes": ["A carrier's mass is the harmonic mean over directions.", "The distance to the next band is the least at one k-point, among the states within 0.1 eV of the edge.", "Spin–orbit coupling splits a degenerate valence top, and can make the holes' density-of-states mass lighter.", "Coordinates of k are in the reciprocal axes of the conventional cell.", "The remaining notes are on the crystal's structure and ground state.", "The gap in r²SCAN is typically 20 to 30% too narrow, by our tests."], "structure": {"cell": {"a": 3.886, "c": 19.825}, "sites": [["Na", "3a", 0, 0, 0], ["Lu", "3b", 0, 0, 0.5], ["S", "6c", 0, 0, 0.2414]], "relaxed_in": "r²SCAN", "starting_structure": "a measured one from the Crystallography Open Database"}, "values": {"electron_mass_mₑ": 0.53, "electron_masses_by_direction_mₑ": {"in the ab plane": 0.46, "along c": 0.75}, "electron_density_of_states_mass_mₑ": 1.4, "effective_density_of_conduction_states_at_300_K_per_cm3": 4.1e+19, "conduction_bottom_at": "zone-boundary point k = (0, 0.5, 1)", "distance_to_the_next_conduction_band_eV": 2.74, "hole_mass_mₑ": 0.84, "hole_masses_by_direction_mₑ": {"in the ab plane": 0.6, "along c": 4.5}, "hole_density_of_states_mass_mₑ": 1.8, "effective_density_of_valence_states_at_300_K_per_cm3": 5.8e+19, "valence_top_at": "Γ", "distance_to_the_next_valence_band_eV": 0.0}, "ground_state": {"method": "r²SCAN", "program": "dft", "energy_above_hull_meV_per_atom": 0, "magnetic_order": "none"}, "notes_on_the_results": {"notes": ["Two bands meet at the valence top."]}, "run_times": {"this_property": ["r²SCAN single point with band energies, 5 runs (4 atoms, 108 k-points): from 6 s (bands at 88 k-points) to 8 s (bands at 320 k-points) on 4 vCPUs (AMD EPYC), summing to 34 s.", "BoltzTraP2, band interpolation and Boltzmann transport (4 atoms, 4 bands, 549 irreducible k-points): 7 s on 4 vCPUs (AMD EPYC).", "Together these used 2.7 vCPU-minutes."]}}